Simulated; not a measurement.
{"material": "Fd-3m LaRu₂(100) on P4₂/n Hf₃Ge(100)", "family": "joints between two conductors", "design": {"substrate": "Hf3Ge", "film": "LaRu2", "fit": 1}, "method": "One abrupt interface between two stoichiometric slabs in vacuum, at 0 K, with the film strained to the substrate. Indices are on the axes of each space group's standard setting. Each crystal was relaxed beforehand in r²SCAN+rVV10 in VASP. The learned potential PET-MAD ranked its faces and endings, and with D3 chose the arrangement, and but for magnetic metals and some other magnets set the film's thinning and inner displacements and each slab's far face, which DFT holds as they are. r²SCAN+rVV10 in our DFT code (PAW, 480 eV, dipole correction) relaxed up to 6 Å on each side of the interface, and the same atoms of each slab alone, for up to three pairs of endings. The values are those of the pair with the highest work of separation less the cost of its two cuts, which is the potential's less what the bare slabs gain in DFT.", "check_against_measurements": {"summary": "The works were compared with published values for 30 pairs. The 6 pairs of solid elements, whose values rest on estimated surface energies, were 0.27 J/m² off (root mean square), but the 24 of a metal on a carbide, nitride or boride, mostly measured as liquid drops and then raised by 28% (the median by which the solid metals' calculated surface energies exceed their liquids' measured surface tensions), were 1.3 J/m² too high on average, and their differences hardly beat predicting none (1.15 against 1.26 J/m²). The work functions of 41 faces, nearly all of elements, were 0.31 eV off, and 0.11 eV too low on average. Works between other compounds, and the distance, are unchecked. About a fifth of the library was added after this comparison: most of its magnets, ordered alloys and semimetals, every crystal of over 24 atoms, and those with Pr, Nd or a noble gas.", "properties": {"work of separation": {"bar": "missed, with an error in a change of 1.18 J/m², against a bar of 0.45 and 1.44 for predicting no change", "least_change_taken_as_resolved": "1.45 J/m²"}, "contact potential": {"bar": "missed, with an error in a change of 0.41 eV, against a bar of 0.30 and 0.82 for predicting no change", "least_change_taken_as_resolved": "0.45 eV"}}}, "warnings": ["Only those faces of Hf₃Ge that have small cells were tried, so it may have one of lower energy.", "Nothing tests how far the two crystals would react in time, or whether this interface could be grown. Other faces, endings or oxygen contents can give very different values."], "caution": "Some of these results are doubtful; see the notes after them.", "substrate": {"formula": "Hf3Ge", "space_group": "P4_2/n", "lattice_lengths_A": [10.888, 10.888, 5.394], "face": "(100)", "cells_in_the_ending": 1, "outer_planes_before_relaxing": "Hf₂, Hf at 0.6 Å, HfGe at 1.2 Å, Hf at 1.5 Å", "on_the_relaxed_bare_face": "each element's outermost atom lies at a depth of 0.0 Å for Hf and 0.9 Å for Ge", "bare_work_function_eV": 3.65}, "film": {"formula": "LaRu2", "space_group": "Fd-3m", "lattice_lengths_A": [7.657, 7.657, 7.657], "face": "(100)", "cells_in_the_ending": 1, "outer_planes_before_relaxing": "Ru₂, La at 1.0 Å, Ru₂ at 1.9 Å, La at 2.9 Å", "on_the_relaxed_bare_face": "each element's outermost atom lies at a depth of 0.0 Å for La and 0.2 Å for Ru", "note": "The lattice lengths are the unstrained crystal's, and the bare levels the strained film's.", "bare_work_function_eV": 3.69}, "fit": "2 cells of LaRu₂(100) on 1 of Hf₃Ge(100), with [011] along [001], in 58.7 Å² and 90 atoms; the film is strained by +0.5% and −0.4% in the plane and +0.0% along its normal", "values": {"work_of_separation_J_per_m2": 4.31, "shortest_distance_across_A": 2.46, "contact_potential_eV": 0.05}, "standard_errors": {}, "definitions": {"work_of_separation_J_per_m2": "The energy to part the interface into two relaxed slabs, with the film still strained.", "shortest_distance_across_A": "The shortest distance between an atom of the substrate and one of the film.", "contact_potential_eV": "The film's work function less the substrate's, on the bare faces that join."}, "search": ["the learned potential PET-MAD, with D3's dispersion, relaxed 96 placings of 9 pairs of endings, and has a work of separation of 4.30 J/m² for this one", "Hf₃Ge ends, before relaxing and in one cell of its face, in Hf₂, Hf at 0.6 Å, HfGe at 1.2 Å, Hf at 1.5 Å", "LaRu₂ ends, before relaxing and in one cell of its face, in Ru₂, La at 1.0 Å, Ru₂ at 1.9 Å, La at 2.9 Å"], "other_endings": ["in the same DFT with Hf₃Ge ending in HfGe, Hf₂ at 0.7 Å, Hf at 1.2 Å, HfGe at 1.8 Å, which ranks 0.23 J/m² behind: contact potential −0.01 eV and work of separation 4.02 J/m², with a bare work function of 3.71 eV for Hf₃Ge and Ru–Ge nearest across (its joined cell's furthest atom, of Ru, moved 0.85 Å)", "in the same DFT with LaRu₂ ending in Ru, La at 1.0 Å, Ru₂ at 1.9 Å, La at 2.9 Å (the cut goes through a plane of Ru₂, and leaves it partly filled, with Ru), which ranks 0.24 J/m² behind: contact potential −0.45 eV and work of separation 4.24 J/m², with a bare work function of 3.19 eV for LaRu₂ and Ru–Ge nearest across (its joined cell's furthest atom, of Hf, moved 1.54 Å; less sure, for a rearranged joined cell)"], "bonding": "shortest distance across 2.46 Å (Ru–Hf, the film's atom first); contacts within 1.17 times their covalent radii and 0.7 Å of both atoms' shortest: Ru–Hf 28.9 per nm² at 2.46–3.36 Å, Ru–Ge 1.7 per nm² at 2.66 Å, La–Hf 3.4 per nm² at 3.12–3.35 Å, La–Ge 1.7 per nm² at 3.30 Å", "structure": {"cell_A": [[5.394, 0.0, 0.0], [0.0, 10.888, 0.0], [0.0, 0.0, 43.2]], "symbols": "Ge Hf Hf Ge Hf Hf Hf Hf Ge Hf Hf Ge Hf Hf Hf Hf Ge Hf Hf Ge Hf Hf Hf Hf Ge Hf Hf Ge Hf Hf Hf Hf Ge Hf Hf Ge Hf Hf Hf Hf Ge Hf Hf Ge Hf Hf Hf Hf La Ru Ru La Ru Ru La Ru Ru La Ru Ru La Ru Ru La Ru Ru La Ru Ru La Ru Ru La Ru Ru La Ru Ru La Ru Ru La Ru Ru La Ru Ru La Ru Ru", "substrate_atoms": 48, "positions_from_the_learned_potential_A": [[1.31, 7.81, 6.97], [3.96, 7.1, 7.15], [3.96, 3.89, 7.68], [1.2, 3.18, 7.7], [2.52, 9.81, 8.38], [5.33, 0.92, 8.65], [1.43, 5.71, 8.71], [5.32, 8.53, 9.34], [4.17, 5.87, 9.53], [2.68, 1.98, 9.68], [0.0, 3.45, 10.41], [3.86, 10.46, 10.61], [2.68, 7.8, 10.76], [1.2, 10.6, 11.24], [2.81, 4.56, 11.6], [0.11, 6.6, 11.89], [1.54, 2.22, 12.34], [4.2, 1.53, 12.49], [4.2, 9.36, 13.08], [1.54, 8.67, 13.23], [0.14, 4.28, 13.68], [2.84, 6.34, 13.95], [1.2, 0.3, 14.32], [2.72, 3.09, 14.77], [3.85, 0.45, 15.01], [0.03, 7.42, 15.14], [2.67, 8.91, 15.88], [4.24, 5.0, 16.01], [5.37, 2.35, 16.25], [1.5, 5.15, 16.7], [5.25, 9.99, 17.07], [2.57, 1.17, 17.32], [1.16, 7.66, 17.79], [3.9, 6.96, 17.95], [3.92, 3.91, 18.52], [1.19, 3.24, 18.69], [2.56, 9.75, 19.12], [5.19, 0.95, 19.3], [1.44, 5.75, 19.77], [5.35, 8.51, 20.19], [4.15, 5.85, 20.48], [2.72, 2.03, 20.63], [0.07, 3.44, 21.43], [3.88, 10.42, 21.53], [2.62, 7.93, 21.63], [1.19, 10.76, 21.91], [2.7, 4.71, 22.9], [0.08, 6.36, 22.81], [1.39, 5.74, 36.23], [4.99, 1.72, 35.03], [4.98, 4.3, 35.01], [2.4, 3.01, 34.3], [3.56, 5.74, 33.38], [1.04, 5.73, 33.24], [5.08, 3.01, 32.28], [2.37, 4.32, 31.33], [2.37, 1.69, 31.34], [5.06, 5.74, 30.46], [0.98, 3.02, 29.43], [3.74, 3.02, 29.42], [2.39, 5.61, 28.44], [5.03, 1.8, 27.42], [5.02, 4.23, 27.24], [2.2, 3.12, 26.2], [3.63, 0.18, 26.09], [1.11, 5.9, 25.52], [4.39, 1.59, 23.95], [5.25, 4.18, 23.99], [1.75, 2.18, 23.01], [1.39, 0.3, 36.23], [4.99, 7.17, 35.03], [4.98, 9.75, 35.01], [2.4, 8.45, 34.3], [3.56, 0.29, 33.38], [1.04, 0.29, 33.24], [5.08, 8.46, 32.28], [2.37, 9.76, 31.33], [2.37, 7.14, 31.34], [5.06, 0.3, 30.46], [0.98, 8.46, 29.43], [3.74, 8.47, 29.42], [2.34, 0.42, 28.62], [5.17, 7.1, 27.43], [5.19, 9.76, 27.58], [2.51, 8.39, 26.8], [3.9, 5.8, 25.52], [1.12, 0.25, 25.74], [5.24, 8.88, 24.55], [2.56, 9.93, 23.86], [2.61, 7.29, 24.0]], "relaxed_positions_A": [[1.31, 7.81, 6.97], [3.96, 7.1, 7.15], [3.96, 3.89, 7.68], [1.2, 3.18, 7.7], [2.52, 9.81, 8.38], [5.33, 0.92, 8.65], [1.43, 5.71, 8.71], [5.32, 8.53, 9.34], [4.17, 5.87, 9.53], [2.68, 1.98, 9.68], [0.0, 3.45, 10.41], [3.86, 10.46, 10.61], [2.68, 7.8, 10.76], [1.2, 10.6, 11.24], [2.81, 4.56, 11.6], [0.11, 6.6, 11.89], [1.54, 2.22, 12.34], [4.2, 1.53, 12.49], [4.2, 9.36, 13.08], [1.54, 8.67, 13.23], [0.14, 4.28, 13.68], [2.84, 6.34, 13.95], [1.2, 0.3, 14.32], [2.72, 3.09, 14.77], [3.85, 0.45, 15.01], [0.03, 7.42, 15.14], [2.67, 8.91, 15.88], [4.24, 5.0, 16.01], [5.37, 2.35, 16.25], [1.5, 5.15, 16.7], [5.25, 9.99, 17.07], [2.57, 1.19, 17.33], [1.15, 7.65, 17.79], [3.89, 6.98, 17.94], [3.9, 3.91, 18.53], [1.17, 3.26, 18.7], [2.58, 9.71, 19.08], [5.13, 1.0, 19.29], [1.46, 5.76, 19.81], [5.34, 8.57, 20.15], [4.16, 5.88, 20.46], [2.72, 2.14, 20.73], [0.07, 3.46, 21.39], [3.85, 10.47, 21.5], [2.65, 7.97, 21.63], [1.14, 10.85, 21.83], [2.71, 4.74, 22.84], [0.1, 6.42, 22.76], [1.38, 5.73, 36.22], [4.97, 1.72, 35.02], [4.96, 4.3, 35.0], [2.38, 3.0, 34.29], [3.54, 5.73, 33.37], [1.02, 5.72, 33.23], [5.06, 3.0, 32.27], [2.35, 4.31, 31.32], [2.35, 1.69, 31.32], [5.04, 5.73, 30.45], [0.96, 3.01, 29.41], [3.73, 3.01, 29.41], [2.4, 5.65, 28.45], [4.97, 1.81, 27.45], [5.01, 4.26, 27.22], [2.17, 3.16, 26.29], [3.61, 0.22, 26.03], [1.07, 5.99, 25.48], [4.27, 1.71, 23.99], [5.4, 4.22, 23.96], [1.66, 2.11, 23.23], [1.38, 0.29, 36.22], [4.97, 7.16, 35.02], [4.96, 9.74, 35.0], [2.38, 8.45, 34.29], [3.54, 0.28, 33.37], [1.02, 0.28, 33.23], [5.06, 8.45, 32.27], [2.35, 9.76, 31.32], [2.35, 7.13, 31.32], [5.04, 0.29, 30.45], [0.96, 8.45, 29.41], [3.73, 8.46, 29.41], [2.31, 0.41, 28.6], [5.23, 7.04, 27.45], [5.24, 9.88, 27.63], [2.53, 8.5, 26.79], [3.94, 5.83, 25.44], [1.09, 0.43, 25.57], [5.24, 8.96, 24.56], [2.55, 10.03, 23.77], [2.61, 7.28, 23.99]], "largest_force_eV_per_A": 0.068}, "notes_on_the_results": {"warnings": ["The joined cell has rearranged, moving an atom of Ru in LaRu₂ by 2.4 Å, and another search could end elsewhere."]}, "run_times": ["structure search with the learned potential PET-MAD and D3 (90 atoms): 510 s on 16 vCPUs (AMD EPYC).", "r²SCAN+rVV10 relaxation of a slab in our DFT code, 7 runs (42 to 90 atoms): 71 to 995 s each on 16 vCPUs (AMD EPYC, Intel Xeon).", "r²SCAN+rVV10 single point of a slab in our DFT code, 7 runs (42 to 90 atoms): 44 to 512 s each on 16 vCPUs (AMD EPYC, Intel Xeon)."]}